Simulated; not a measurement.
{"property": "adsorption energy", "adsorbate": "SbH3", "adsorbate_name": "antimony trihydride", "adsorbate_formula": "H3Sb", "surface": "α-cristobalite SiO₂(101) with 4.9 single silanols per nm²", "series": ["Adsorption of the hydrides of group 15 on α-cristobalite SiO₂(101) with 4.9 single silanols per nm², changing the element", "Adsorption of compounds of Sb on α-cristobalite SiO₂(101) with 4.9 single silanols per nm², changing the ligands", "Adsorption of the compounds MH3 on α-cristobalite SiO₂(101) with 4.9 single silanols per nm², changing the central atom M", "Adsorption of SbH3 on the metals, nitrides and oxides that meet in selective deposition, changing the surface"], "definition": "The energy of the slab with one adsorbate, less those of the relaxed clean slab and the free adsorbate, so that a negative one means binding. It has no zero-point, thermal or spin–orbit term.", "method": "Plane-wave PAW DFT, with a dipole correction and Gaussian smearing of 0.01 eV, extrapolated to none. r²SCAN+rVV10 relaxed the slabs at a cutoff of 570 eV with the Γ point. rev-vdW-DF2, RPBE-D3, HSE06-D3 and ωB97M-V are self-consistent single points on those structures, at 510 eV (570 for ωB97M-V). D3 is the dftd3 library's, with zero damping for RPBE and Becke–Johnson damping for HSE06. The free adsorbate is in a box, at Γ. The DFT code's cutoffs are the middle of a smooth edge, and its single points have its search for lower electronic states. The slab's runs have no spin, and that with the adsorbate was tested for a magnetic state.", "slab": "The slab was cut from the bulk crystal, with two sheets of tetrahedra. Its lowest layers are held at the bulk's places, and their cut bonds are capped with H. Its top was annealed with the learned potential PET-MAD-S 1.6, and r²SCAN+rVV10 then chose among several forms. Its cell has 64 O, 32 Si and 16 H, and one adsorbate on one side, which is 0.61 per nm².", "search": "The learned potential PET-MAD with D3 proposed poses from 80 starts and 48 further moves. DFT took a few steps in 10 trials, and went on to relax 4. The search was for the whole molecule, and didn't look for its reactions, whose products may lie much lower. Starts were put in contact, so a barrier may lie between the gas and a structure here.", "known_errors": "Against 14 measured energies of small molecules on hydroxylated silica, r²SCAN+rVV10 failed our check. It missed them by 0.51 eV on average (95% of their mean), mostly binding too strongly, and changes between like cases by 0.30 eV (326%). The other methods' errors in the energies were 83% in rev-vdW-DF2, 78% in RPBE-D3, 101% in HSE06-D3 and 93% in ωB97M-V. All but one of those cases set a powder against the best site of a small patch of glass, which has deep hollows and strained Si. They leave out additions across a Si–O bond, by a rule made after the first results. On quartz, the one crystal, r²SCAN+rVV10's error was 5%. None of those adsorbates had Sb. In 76 adsorptions of molecules on silicon and, less often, its oxide and nitride, mostly weak ones, the mean differences from our values corrected to CCSD(T) were 8% (0.05 eV) for r²SCAN+rVV10, 10% for rev-vdW-DF2, 12% for ωB97M-V, 15% for RPBE-D3 and 17% for HSE06-D3. In 70 random cases, two searches that were at least as thorough as this one differed by over 0.05 eV in five (by up to 1.2 eV, or about 50%), and in a sixth only one of them found a minimum with the molecule whole. So a lower structure is missed in a few per cent or more. In 25 cases, 1.3 to 2 times the area moved the energy by 0.02 eV on average (1%), and 0.19 at most. In 27 cases on nine crystalline faces, a slab half as thick again moved it by 0.01 eV on average (1%) and 0.08 at most, but on rutile TiO₂(110) the thickness moved it by up to 0.3 eV (12%).", "adsorption_energy_eV": {"r²SCAN+rVV10": -0.26, "rev-vdW-DF2": -0.22, "RPBE-D3": -0.25, "HSE06-D3": -0.36, "ωB97M-V": -0.29}, "agreement": "The 5 functionals agree on the sign. They span 0.14 eV, or 54% of r²SCAN+rVV10's value.", "in_r²SCAN+rVV10": {"geometry": {"about": "A bond here is a distance within 0.4 Å of the sum of two covalent radii, or 0.3 Å with H.", "binding": "No atom of it is within bonding distance of the surface, and it has no ordinary hydrogen bond.", "pair_that_comes_nearest_to_a_bond_ang": {"adsorbate Sb to surface O": 3.52}, "height_of_its_lowest_Sb_over_the_outermost_O_ang": 1.52, "its_most_changed_bonds_free_and_adsorbed_ang": {"Sb–H": [[1.709, 1.714], [1.709, 1.712], [1.71, 1.709]]}, "largest_move_in_the_slab_but_for_H_ang": {"O": 0.05}, "shortest_distance_to_its_periodic_images_ang": 10.53}, "parts_of_the_energy_eV": {"straining_the_slab": 0.0, "straining_the_adsorbate": 0.0, "joining_the_two_in_those_shapes": -0.26}, "rVV10's_term_within_the_whole_eV": -0.16, "bader_charges_e": {"net_on_the_adsorbate's_atoms": 0.02}, "dipole_of_the_free_adsorbate_debye": 0.28, "shift_of_the_vacuum_level_on_adsorption_eV": 0.08, "vibrations": {"about": "Harmonic and unscaled. The slab is fixed. Modes against the surface are rough, and those under 100 cm⁻¹ aren't listed.", "free_per_cm": [1957, 1956, 1951, 843, 843, 802], "adsorbed_per_cm": [1955, 1945, 1937, 840, 840, 803, 165, 147], "change_of_zero_point_energy_on_adsorption_eV": 0.03}, "structure": {"about": "In Å, from the slab's nearest atom, with z along the outward normal.", "cell_ang": [[12.857, 0.0, 0.0], [-2.052, 12.692, 0.0], [0.0, 0.0, 25.0]], "adsorbate": ["Sb 2.01 -0.75 2.85", "H 0.80 -0.93 4.05", "H 3.15 -0.25 4.03", "H 1.53 0.87 2.56"], "nearest_atoms_of_the_slab": ["O 0.00 0.00 0.00", "O 4.31 1.19 1.03", "O 2.53 0.17 -0.68", "O 1.18 2.35 -0.57", "Si 1.06 0.78 -0.94", "H -1.21 -2.60 1.50", "H 5.22 1.16 1.36", "H 1.49 4.35 1.37", "O -1.58 -1.73 1.34", "Si 4.08 0.54 -0.44"]}}, "orbital_levels_from_the_vacuum_eV": {"about": "A thin slab's edges differ from a thick crystal's, and may be those of either face. An empty level within 1.2 eV of the vacuum is left out.", "r²SCAN+rVV10": {"clean_slab_over_the_whole_zone": {"highest_filled": -8.31, "lowest_empty": -1.59}, "free_adsorbate": {"highest_filled": -6.76}, "with_the_adsorbate_on_the_mesh": {"highest_filled": -6.64, "lowest_empty": -1.68, "shares_of_those_on_the_adsorbate": [0.94, 0.05]}}, "HSE06": {"clean_slab_over_the_whole_zone": {"highest_filled": -9.17, "lowest_empty": -1.4}, "free_adsorbate": {"highest_filled": -7.17}, "with_the_adsorbate_on_the_mesh": {"highest_filled": -7.02, "lowest_empty": -1.51, "shares_of_those_on_the_adsorbate": [0.94, 0.08]}}}, "runs_below": "They are those on the slab with its adsorbate, and any that ran out of memory. The references' had like inputs, and are left out with their warnings. The first steps were stopped after six on purpose, which the DFT code can call a failure.", "run_times": ["search for poses with the learned potential PET-MAD-S 1.6.0 and D3 (116 atoms): 2,047 s on 16 vCPUs (AMD EPYC).", "r²SCAN+rVV10 first steps from several poses in the DFT code, 3 runs (116 atoms): 209 to 323 s each on 8 vCPUs (AMD EPYC).", "r²SCAN+rVV10 relaxation, 4 runs (116 atoms): 40 to 206 s each on 8 vCPUs (AMD EPYC).", "r²SCAN+rVV10 forces at displaced structures, for vibrations, in the DFT code (116 atoms): 646 s on 8 vCPUs (AMD EPYC).", "r²SCAN+rVV10 single point (116 atoms): 209 s on 8 vCPUs (AMD EPYC).", "rev-vdW-DF2 and RPBE single points (116 atoms): 46 s on 8 vCPUs (AMD EPYC).", "HSE06 single point (116 atoms): 12 s on one H200.", "ωB97M-V single point (116 atoms): 25 s on one H200."]}